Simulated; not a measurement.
{"title": "A matched pair for the selective deposition of HfO₂: HfCp(NMe₂)₃, with Si(nPr)Cl₃ as the inhibitor, on Cu(111) and on SiO₂", "precursor": "HfCp(NMe₂)₃ [(cyclopentadienyl)tris(dimethylamido)hafnium]", "inhibitor": "Si(nPr)Cl₃ [trichloro(propyl)silane]", "co-reactant": "H₂O [water]", "series": ["Selective deposition: HfCp(NMe₂)₃ [(cyclopentadienyl)tris(dimethylamido)hafnium], after each inhibitor, on two surfaces. The first is bare Cu(111), and the second is amorphous SiO₂ with 4.1 OH per nm²"], "method": "Plane-wave PAW DFT, on periodic slabs. Learned potentials quenched any glass and proposed the poses and paths, and r²SCAN+rVV10 refined the lowest, so it gives the structures, bond lengths and charges. The other functionals' energies are single points on those structures, with hybrids only where the slab has a gap. A lower pose or path may exist, and only a few sorts of first reaction were searched. On a layer those were up to three sorts at what is left of the surface, and one attack on the inhibitor.", "known_errors": "Such calculations failed our test of whether they predict a measured selectivity. A kinetic rule, which we fixed beforehand, turned their energies into a call of growth on one surface, on the other, or with no selectivity. It was right for 22 of 50 published cases (44%), where always saying “no selectivity” is right for 25. Of the 25 selective cases it got 6 and had 3 backwards, and it called 9 of the other 25 selective. Where all the functionals agreed it was right for 19 of 38. On 24 further cases it got 11, as does that same guess. This tests the slabs, the energies and that rule together, and says nothing of any one energy's accuracy. The simpler comparisons of rates that are given here weren't tested themselves, and neither they nor the methods' agreement should be read as a forecast of whether or where a film grows. Each surface is one small, ideal patch, which is taken to stay as it is. A rate is that of the most reactive site that was found, however scarce, so a face with few such sites can seem as reactive as one with many. Steps, grain boundaries, dirt, later reactions, the precursor's decomposition in the gas and the growth of nuclei are left out, so a ratio of first steps' rates isn't a film's selectivity. This method's transition states missed our check against measurements: r²SCAN+rVV10 put 18 of 19, mostly of small molecules on silicon and metals, lower against the gas than experiments do, and was off by 0.38 eV on average (76% of their mean size, or 3.7 decades in a rate at 250 °C), and rev-vdW-DF2 by 0.30 eV (59%). A second check judged r²SCAN+rVV10's mean errors by pass marks that we fixed beforehand. Its measurements are mostly of small molecules, and its desorptions mostly of weakly bound ones, near 200 K. The 55 free-energy barriers to desorption from metals were 22% off, mostly too high, which passes, but is no better than guessing one value for all (rev-vdW-DF2 was 30% off, mostly too low, and misses). Without Au and Ag r²SCAN+rVV10's error is 32%, which would miss. The 31 on bare oxides and graphite were 18% off, which passes (rev-vdW-DF2 was 29% off, and misses). The 20 prefactors of desorption were 1.5 decades off, mostly too high, which only just passes, but is no better than guessing one value for all. The 16 free-energy barriers to a first reaction on metals were 26% off, mostly too low, which misses (rev-vdW-DF2 was 26% off, mostly too low, and misses). The 14 free-energy barriers to a layer's decomposition on metals were 51% off, mostly too high, which misses, and is no better than guessing one value for all (rev-vdW-DF2 was 50% off, and misses). The worst was four times too high, in a perfect layer that left its fragments no free site, and 3 more layers gave no value. The 10 chances that a precursor reacts at a collision were 4.2 decades off, too high in 8, which misses, and is no better than guessing one value for all (rev-vdW-DF2 was 4.0 decades off, too high in 8, and misses). About half of those references are our estimates from the dose that saturates a face, whereas the calculation is for its best site. The 12 chances that H₂ or CH₄ reacts at a collision with a metal were 1.6 decades off, too high in 12, which passes (rev-vdW-DF2 was 1.0 decades off, too high in 10, and passes). The 43 full layers' densities were 27% off, which misses. On metals the outcome was right for 42 of 43 molecules that react on heating, and 18 of 27 that leave whole, which misses. Another 5 of its slowest cases hadn't ended. No rate was checked for a precursor of Mo, Ru or Hf, on a native oxide, or for any precursor on a layer. The SiO₂ slab isn't in its lowest form. The values here count from the slab as it was prepared, unless they say otherwise.", "definitions": "Energies are electronic ones, in eV, with no zero-point term. A binding energy, a top and a reaction energy count from the surface and the molecule apart, and are negative where they lie lower. A reaction's top is its highest saddle, or what stands in for one, and its products may lie higher still. Its barrier is that top above the whole molecule's bound state, as it's given. No barrier was searched between that state and the gas or a path's start, so the desorption barrier is taken as the binding's size. A reaction's values are those of the site where its path was followed, and its product may lie lower at another. A table of the fastest reaction's rates takes each method's own fastest at each temperature. But on a layer each reaction's way in from the gas was followed too, and gives the top where it's the harder step. A layer's loss counts from the intact layer, with any co-reactant apart. It's that of one of the better-held molecules, so a weaker one may go sooner, and the last ones later. A method that has no value for it is given r²SCAN+rVV10's in the fates. Those and the uptakes are a freshly dosed layer's, before any co-reactant. A star marks what is bound to the surface, and ·H a molecule or ligand that has taken up a hydrogen.", "rates": {"about": "Rates are by transition-state theory, from each named method's energies on r²SCAN+rVV10's structures, with a value for each temperature. The spread is the range of the methods' logarithms. rev-vdW-DF2 and optB88-vdW are close kin, so their agreement shows little. Gases are ideal, with their translation, rigid rotation, symmetry number and spin. Calculated vibrations are r²SCAN+rVV10's harmonic ones, of the whole molecule and of the surface's light atoms that it engages. A small imaginary one counts as real, and any under 50 cm⁻¹ is raised to that. Estimated vibrations come from a rule of ours, which turns a gas's rigid motions into soft vibrations and is fitted to calculated ones, so their prefactors are only typical ones. On 919 calculated states, most of them outside that fit, it misses the free energy's thermal part by 12% on average (about 13-fold in a rate at 280 °C), and by far more with bulky ligands, so it's shifted to match a like calculated state where there is one. For a bulky precursor that is bonded or reacting on an insulator's layer, that shift instead comes from fits of ours to how tightly its structure is held, made on about 4,000 calculated states. With each face left out in turn, they miss those states' thermal part by 5% on average (about threefold in a rate at 250 °C). They're less sure in the most crowded states, and at a top that is no saddle. On a conductor's layer the same fits are used, and are less sure, since they were made on insulators. They're corrected there by half of their mean miss on the clean face, for that precursor or else for others. Every site is taken to cover 0.2 nm², to match the calculated one, to ignore its neighbours and to trap each molecule that strikes it while it's empty. Desorption follows from that by detailed balance. “At once” marks a constant over kT/h, about 10¹³ s⁻¹, where this theory fails and no spread is given. A reaction's rate is how fast an unreacted site is converted for good, if that were its only reaction. A product can fall back until its by-product leaves, or until a further step uses it up, which is assumed to take a second. Only the time that a site spends unreacted is counted, so a rate can exceed that step's. A layer's group that leaves as a molecule counts as lost only once it's in the gas. An H atom that splits off an arriving molecule on a metal is assumed not to return. The rate includes the wait for a molecule, so it can't exceed the collisions, and methods that all reach that limit may still differ on the barrier. Tunnelling, other conformers and a weakly bound molecule's free gliding are left out, so the spread isn't the whole error. These are single steps on an ideal face, and not rates of growth.", "celsius": [150, 250, 350], "pressures_Pa": {"precursor": 10, "inhibitor": 100, "co-reactant": 100}}, "surfaces": {"Cu(111)": {"is": "bare Cu(111)", "work_function_eV": {"r²SCAN+rVV10": 4.93}}, "SiO₂": {"is": "amorphous SiO₂ with 4.1 OH per nm²", "note": "This is one patch of 1.5 nm² of one glass, whose sites differ from each other and from other patches'. It has strained small rings, and hollows about 5 Å deep.", "slab's_band_edges_from_the_vacuum_eV": {"r²SCAN+rVV10": {"highest_filled": -8.15, "lowest_empty": -1.93}, "HSE06-D3(BJ)": {"highest_filled": -9.09, "lowest_empty": -1.75}}}}, "precursor_on_the_clean_surfaces": {"Cu(111)": {"cell": "0.88 nm², 64 atoms before the gas, 4×4 k-points and 510 eV", "doubts": ["Some of these results are doubtful; see the notes after them."], "whole_molecule": {"held_by": "3 bonds between its N and the face's Cu and 3 bonds between its Hf and the face's Cu", "shortest_distances_Å": {"its N to the face's Cu": 2.24, "its Hf to the face's Cu": 3.09}, "its_most_stretched_bond": "Hf–N, by 4%", "bader_charge_of_the_bound_molecule_e": 0.0, "binding_energy_eV": {"r²SCAN+rVV10": -1.37, "rev-vdW-DF2": -0.8, "optB88-vdW": -1.01, "spread": "0.57 eV (42%)"}, "vibrations": "calculated", "desorption": {"log10_prefactor_per_second_at_250_C": 21.4, "log10_rate_constant_per_second": {"r²SCAN+rVV10": [5.9, 8.9, 10.8], "rev-vdW-DF2": [12.6, "at once", "at once"], "optB88-vdW": [10.1, 12.3, "at once"], "spread": [6.7, null, null]}}}, "fastest_reaction_by_r²SCAN+rVV10_at_250_C": {"equation": "HfCp(NMe₂)₃ → C₁₁H₂₂HfN₃* + H*, by C–H scission", "doubts": ["Some of these results are doubtful; see the notes after them."], "sort": "scission of one of its C–H bonds", "lengths_at_its_top_Å": {"C–H, parting": 1.83}, "bader_charge_of_the_gas's_atoms_at_its_end_e": 0.03, "barrier_eV": {"r²SCAN+rVV10": 0.72, "rev-vdW-DF2": 0.46, "optB88-vdW": 0.47, "spread": "0.26 eV (36%)"}, "reaction_energy_eV": {"r²SCAN+rVV10": -0.87, "rev-vdW-DF2": -0.5, "optB88-vdW": -0.7, "spread": "0.37 eV (43%)"}, "vibrations": "calculated", "log10_prefactor_per_second_at_250_C": 15.0, "notes_on_the_results": {"doubts": ["By r²SCAN+rVV10 at 250 °C its H could return within a second, so its rate holds only if that H is carried off."]}}, "log10_rate_of_the_fastest_reaction_per_site_per_second": {"r²SCAN+rVV10": [4.1, 3.9, 3.3], "rev-vdW-DF2": [2.5, 1.6, 0.9], "optB88-vdW": [4.0, 3.3, 2.5], "spread": [1.6, 2.3, 2.4]}, "other_reactions": [{"equation": "HfCp(NMe₂)₃ → Hf(C₅H₅)(NMe₂)₂* + NMe₂*", "doubts": ["Some of these results are doubtful; see the notes after them."], "r²SCAN+rVV10": {"reaction_energy_eV": -1.3}, "notes_on_the_results": {"doubts": ["At 250 °C its product mostly falls back.", "On its path the molecule comes near its periodic image, so the values include that contact."]}}, {"equation": "HfCp(NMe₂)₃ → Hf(NMe₂)₃* + C₅H₅*", "doubts": ["Some of these results are doubtful; see the notes after them."], "r²SCAN+rVV10": {"reaction_energy_eV": -1.75}, "notes_on_the_results": {"doubts": ["Another proposed path, which might be lower, came to nothing in DFT.", "On its path the molecule comes near its periodic image, so the values include that contact.", "Its reaction energy is that of a lower form of the product, to which no way was calculated."]}}], "notes_on_the_results": {"doubts": ["The bound molecule comes within 2.3 Å of its periodic image, so its energy includes that contact."]}}, "SiO₂": {"cell": "1.45 nm², 101 atoms before the gas, 1×1 k-points and 540 eV", "doubts": ["Some of these results are doubtful; see the notes after them."], "whole_molecule": {"held_by": "1 hydrogen bond between its N and the face's H", "shortest_distances_Å": {"its N to the face's H": 1.6}, "its_most_stretched_bond": "Hf–N, by 5%", "bader_charge_of_the_bound_molecule_e": 0.15, "binding_energy_eV": {"r²SCAN+rVV10": -1.3, "rev-vdW-DF2": -1.15, "optB88-vdW": -1.51, "HSE06-D3(BJ)": -1.37, "ωB97M-V": -1.32, "spread": "0.36 eV (28%)"}, "vibrations": "calculated", "desorption": {"log10_prefactor_per_second_at_250_C": 20.6, "log10_rate_constant_per_second": {"r²SCAN+rVV10": [6.2, 9.0, 10.9], "rev-vdW-DF2": [8.0, 10.4, 12.0], "optB88-vdW": [3.7, 6.9, 9.1], "HSE06-D3(BJ)": [5.4, 8.3, 10.3], "ωB97M-V": [6.0, 8.8, 10.7], "spread": [4.3, 3.5, 2.9]}}}, "fastest_reaction_by_r²SCAN+rVV10_at_250_C": {"equation": "O–H* + HfCp(NMe₂)₃ → O–Hf(C₅H₅)(NMe₂)₂* + HNMe₂", "sort": "exchange of its NMe₂ with the face's O–H", "lengths_at_its_top_Å": {"O–H, parting": 1.85, "H–N, forming": 1.02, "Hf–O, forming": 2.92}, "barrier_eV": "Its top lies below the bound state that is given.", "reaction_energy_with_the_by_product_in_the_gas_eV": {"r²SCAN+rVV10": -1.74, "rev-vdW-DF2": -1.66, "optB88-vdW": -1.95, "HSE06-D3(BJ)": -1.9, "ωB97M-V": -1.85, "spread": "0.29 eV (17%)"}, "desorption_barrier_of_the_by_product_eV": {"r²SCAN+rVV10": 0.58, "rev-vdW-DF2": 0.46, "optB88-vdW": 0.57, "HSE06-D3(BJ)": 0.44, "ωB97M-V": 0.62, "spread": "0.18 eV (31%)"}, "vibrations": "calculated"}, "log10_rate_of_the_fastest_reaction_per_site_per_second": {"r²SCAN+rVV10": [4.1, 4.1, 4.0], "rev-vdW-DF2": [4.1, 4.1, 4.0], "optB88-vdW": [4.1, 4.1, 4.0], "HSE06-D3(BJ)": [4.1, 4.1, 4.0], "ωB97M-V": [4.1, 4.1, 4.0], "spread": [0.0, 0.0, 0.0]}, "other_reactions": [{"equation": "O–H* + HfCp(NMe₂)₃ → O–Hf(NMe₂)₃* + CpH", "doubts": ["Some of these results are doubtful; see the notes after them."], "r²SCAN+rVV10": {"reaction_energy_with_the_by_product_in_the_gas_eV": -0.67}, "notes_on_the_results": {"doubts": ["Another proposed path, which might be lower, came to nothing in DFT."]}}], "notes_on_the_results": {"doubts": ["One of its paths starts from a minimum at about -1.8 eV in r²SCAN+rVV10, which lies below the bound molecule but wasn't counted as whole. A molecule that settles there is held more firmly, and may face higher barriers, than is given."]}}}, "inhibitor_on_the_clean_surfaces": {"Cu(111)": {"cell": "0.88 nm², 64 atoms before the gas, 4×4 k-points and 510 eV", "whole_molecule": {"held_by": "no bond or hydrogen bond, going by distances", "shortest_distances_Å": {"its Cl to the face's Cu": 2.97}, "bader_charge_of_the_bound_molecule_e": -0.06, "binding_energy_eV": {"r²SCAN+rVV10": -0.75, "rev-vdW-DF2": -0.57, "optB88-vdW": -0.75, "spread": "0.18 eV (24%)"}, "vibrations": "calculated", "desorption": {"log10_prefactor_per_second_at_250_C": 17.1, "log10_rate_constant_per_second": {"r²SCAN+rVV10": [9.1, 10.7, 11.7], "rev-vdW-DF2": [11.3, 12.5, "at once"], "optB88-vdW": [9.2, 10.7, 11.8], "spread": [2.2, 1.8, null]}}}, "fastest_reaction_by_r²SCAN+rVV10_at_250_C": {"equation": "Si(nPr)Cl₃ → Si(nPr)Cl₂* + Cl*", "sort": "scission of its Si–Cl bond", "lengths_at_its_top_Å": {"Si–Cl, parting": 2.22}, "bader_charge_of_the_gas's_atoms_at_its_end_e": -0.68, "barrier_eV": {"r²SCAN+rVV10": 0.87, "rev-vdW-DF2": 0.9, "optB88-vdW": 0.97, "spread": "0.10 eV (11%)"}, "top_eV": {"r²SCAN+rVV10": 0.11, "rev-vdW-DF2": 0.33, "optB88-vdW": 0.23, "spread": "0.22 eV (200%)"}, "reaction_energy_eV": {"r²SCAN+rVV10": -1.54, "rev-vdW-DF2": -1.05, "optB88-vdW": -1.13, "spread": "0.49 eV (32%)"}, "vibrations": "calculated", "log10_prefactor_per_second_at_250_C": 12.4}, "log10_rate_of_the_fastest_reaction_per_site_per_second": {"r²SCAN+rVV10": [-1.6, -1.2, -1.0], "rev-vdW-DF2": [-4.1, -3.3, -3.7], "optB88-vdW": [-2.9, -2.3, -3.0], "spread": [2.5, 2.1, 2.7]}, "other_reactions": [{"equation": "Si(nPr)Cl₃ → SiC₃H₇Cl₂* + Cl*", "r²SCAN+rVV10": {"top_eV": 0.26, "reaction_energy_eV": -1.48}}]}, "SiO₂": {"cell": "1.45 nm², 101 atoms before the gas, 1×1 k-points and 540 eV", "whole_molecule": {"held_by": "2 hydrogen bonds between its Cl and the face's H", "shortest_distances_Å": {"its Cl to the face's H": 2.34}, "bader_charge_of_the_bound_molecule_e": 0.04, "binding_energy_eV": {"r²SCAN+rVV10": -0.82, "rev-vdW-DF2": -0.78, "optB88-vdW": -1.09, "HSE06-D3(BJ)": -0.99, "ωB97M-V": -0.88, "spread": "0.31 eV (38%)"}, "vibrations": "calculated", "desorption": {"log10_prefactor_per_second_at_250_C": 17.7, "log10_rate_constant_per_second": {"r²SCAN+rVV10": [9.2, 10.8, 11.9], "rev-vdW-DF2": [9.7, 11.2, 12.2], "optB88-vdW": [6.0, 8.2, 9.7], "HSE06-D3(BJ)": [7.2, 9.3, 10.6], "ωB97M-V": [8.5, 10.3, 11.4], "spread": [3.7, 3.0, 2.5]}}}, "fastest_reaction_by_r²SCAN+rVV10_at_250_C": {"equation": "O–H* + Si(nPr)Cl₃ → O–Si(nPr)Cl₂* + HCl", "sort": "exchange of its Cl with the face's O–H", "lengths_at_its_top_Å": {"O–H, parting": 0.97, "Si–Cl, parting": 2.23, "H–Cl, forming": 2.19, "Si–O, forming": 1.95}, "barrier_eV": {"r²SCAN+rVV10": 1.28, "rev-vdW-DF2": 1.29, "optB88-vdW": 1.46, "HSE06-D3(BJ)": 1.38, "ωB97M-V": 1.34, "spread": "0.18 eV (14%)"}, "top_eV": {"r²SCAN+rVV10": 0.46, "rev-vdW-DF2": 0.51, "optB88-vdW": 0.36, "HSE06-D3(BJ)": 0.39, "ωB97M-V": 0.45, "spread": "0.15 eV (33%)"}, "reaction_energy_with_the_by_product_in_the_gas_eV": {"r²SCAN+rVV10": -0.51, "rev-vdW-DF2": -0.44, "optB88-vdW": -0.62, "HSE06-D3(BJ)": -0.58, "ωB97M-V": -0.56, "spread": "0.18 eV (35%)"}, "the_same_with_the_product_settled_to_a_lower_form_which_the_rates_do_not_use_eV": {"r²SCAN+rVV10": -0.67, "rev-vdW-DF2": -0.6, "optB88-vdW": -0.78, "HSE06-D3(BJ)": -0.76, "ωB97M-V": -0.71, "spread": "0.18 eV (27%)"}, "desorption_barrier_of_the_by_product_eV": {"r²SCAN+rVV10": 0.48, "rev-vdW-DF2": 0.46, "optB88-vdW": 0.54, "HSE06-D3(BJ)": 0.49, "ωB97M-V": 0.43, "spread": "0.11 eV (23%)"}, "vibrations": "calculated", "log10_prefactor_per_second_at_250_C": 11.4}, "log10_rate_of_the_fastest_reaction_per_site_per_second": {"r²SCAN+rVV10": [-7.7, -6.5, -5.6], "rev-vdW-DF2": [-8.3, -7.0, -6.0], "optB88-vdW": [-6.6, -5.6, -4.9], "HSE06-D3(BJ)": [-6.9, -5.8, -5.1], "ωB97M-V": [-7.6, -6.4, -5.6], "spread": [1.7, 1.4, 1.1]}}}, "inhibitor_layers": {"Cu(111)": {"form": "a layer of SiC₃H₇Cl₂ and Cl from Si(nPr)Cl₃, held by Si–Cu bonds (Si(nPr)Cl₃ → SiC₃H₇Cl₂* + Cl*)", "molecules_in_the_cell": 3, "molecules_per_nm2": 2.0, "height_Å": 5.7, "bonds_to_the_face_of_its_largest_fragment": {"Si–Cu": {"for_each_molecule": 1.3, "mean_Å": 2.43}, "Cl–Cu": {"for_each_molecule": 1.7, "mean_Å": 2.62}}, "share_of_the_face_hidden_from_above": 0.93, "widest_opening_from_above_Å": 1.0, "widest_opening_with_one_missing_Å": 4.2, "energy_of_adding_the_first_eV": {"r²SCAN+rVV10": -1.51, "rev-vdW-DF2": -1.01, "optB88-vdW": -1.06, "spread": "0.50 eV (33%)"}, "loss_by_heat": {"equation": "C₃H₇Cl₂Si* → C₃H₇* + Cl₂Si*", "doubts": ["Some of these results are doubtful; see the notes after them."], "top_eV": {"r²SCAN+rVV10": 1.55, "rev-vdW-DF2": 1.49, "optB88-vdW": 1.53, "spread": "0.06 eV (4%)"}, "reaction_energy_eV": {"r²SCAN+rVV10": 1.49, "rev-vdW-DF2": 1.47, "optB88-vdW": 1.52, "spread": "0.05 eV (3%)"}, "vibrations": "estimated", "log10_rate_of_crossing_its_top_per_molecule_per_second": {"r²SCAN+rVV10": [-5.5, -1.9, 0.6], "rev-vdW-DF2": [-4.8, -1.3, 1.1], "optB88-vdW": [-5.3, -1.7, 0.7], "spread": [0.7, 0.6, 0.5]}, "notes_on_the_results": {"doubts": ["By r²SCAN+rVV10 at 250 °C its product mostly falls back, so its rate of crossing is an upper limit on its decomposing by this path.", "Its top has no imaginary vibration among the atoms that were moved, so it's very flat, or needs more of the face to move.", "In C₃H₇Cl₂Si* → C₃H₇* + Cl₂Si* nothing was followed to the gas. Its products lie where the path ended, which may be far above their lowest places. So the molecule may decompose nearly as fast as it crosses that top."]}}, "loss_by_H₂O": {"equation": "C₃H₇Cl₂Si* + H₂O → C₃H₈Cl₂Si + OH*", "doubts": ["Some of these results are doubtful; see the notes after them."], "top_eV": {"r²SCAN+rVV10": 0.8, "rev-vdW-DF2": 0.93, "optB88-vdW": 0.87, "spread": "0.13 eV (16%)"}, "reaction_energy_with_the_by_product_in_the_gas_eV": {"r²SCAN+rVV10": 0.85, "rev-vdW-DF2": 0.86, "optB88-vdW": 0.91, "spread": "0.06 eV (7%)"}, "vibrations": "calculated", "log10_rate_per_molecule_per_second": {"r²SCAN+rVV10": [-6.4, -4.8, -3.7], "rev-vdW-DF2": [-8.0, -6.1, -4.8], "optB88-vdW": [-7.3, -5.5, -4.3], "spread": [1.6, 1.3, 1.1]}, "notes_on_the_results": {"doubts": ["This is of H₂O's binding. The face has rearranged under the bound molecule, in that 1 of its Cu–Cl bonds parted. The binding includes that, and no barrier to it was searched for."]}}}, "SiO₂": {"form": "a layer of SiC₃H₇Cl₂ from Si(nPr)Cl₃, held by Si–O bonds, in place of some of the face's H (Si(nPr)Cl₃ + H* → SiC₃H₇Cl₂* + HCl)", "molecules_in_the_cell": 4, "molecules_per_nm2": 2.8, "height_Å": 4.1, "bonds_to_the_face": {"Si–O": {"for_each_molecule": 1.0, "mean_Å": 1.63}}, "share_of_the_face_hidden_from_above": 0.9, "widest_opening_from_above_Å": 2.2, "widest_opening_with_one_missing_Å": 4.4, "face's_protons_left_in_the_cell": {"O–H": 2}, "energy_of_adding_the_first_eV": {"r²SCAN+rVV10": -0.7, "rev-vdW-DF2": -0.65, "optB88-vdW": -0.85, "HSE06-D3(BJ)": -0.8, "ωB97M-V": -0.76, "spread": "0.20 eV (29%)"}, "notes_on_the_results": {"doubts": ["By r²SCAN+rVV10 this form wouldn't be taken up in 100 s at 100 Pa and then stay for a second, between 100 and 300 °C, so the layer may not form."]}}}, "precursor_on_a_full_layer": {"Cu(111)": {"note": "These take the layer as given, though r²SCAN+rVV10 doesn't show it to stay at 350 °C.", "cell": "1.48 nm², with 150 atoms in the slab and its layer, 2×2 k-points and a cutoff of 510 eV", "not_searched": ["The clean face's reaction HfCp(NMe₂)₃ → Hf(NMe₂)₃* + C₅H₅* wasn't searched here."], "whole_molecule": {"held_by": "no bond or hydrogen bond, going by distances", "shortest_distances_Å": {"its H to an inhibitor's Cl": 2.86}, "height_of_its_Hf_above_the_undisturbed_layer's_highest_heavy_atom_Å": 2.4, "bader_charge_of_the_bound_molecule_e": 0.05, "binding_energy_eV": {"r²SCAN+rVV10": -0.85, "rev-vdW-DF2": -0.75, "optB88-vdW": -1.06, "spread": "0.31 eV (36%)"}, "vibrations": "estimated", "desorption": {"log10_prefactor_per_second_at_250_C": 19.1, "log10_rate_constant_per_second": {"r²SCAN+rVV10": [10.3, 12.0, "at once"], "rev-vdW-DF2": [11.5, 13.0, "at once"], "optB88-vdW": [7.8, 10.0, 11.4], "spread": [3.7, 3.0, null]}}}, "fastest_reaction_by_r²SCAN+rVV10_at_250_C": {"equation": "HfCp(NMe₂)₃ → C₁₁H₂₂HfN₃* + H*, by C–H scission", "doubts": ["Some of these results are doubtful; see the notes after them."], "sort": "scission of one of its C–H bonds", "lengths_at_its_top_Å": {"C–H, parting": 1.78}, "barrier_eV": {"r²SCAN+rVV10": 0.91, "rev-vdW-DF2": 0.87, "optB88-vdW": 0.77, "spread": "0.14 eV (15%)"}, "top_eV": {"r²SCAN+rVV10": 0.06, "rev-vdW-DF2": 0.12, "optB88-vdW": -0.29, "spread": "0.41 eV"}, "vibrations": "estimated", "log10_prefactor_per_second_at_250_C": 12.3, "notes_on_the_results": {"doubts": ["By r²SCAN+rVV10 at 250 °C its H could return within a second, so its rate holds only if that H is carried off.", "Its product has a HfC₁₁H₂₂N₃ with no bond to the face or the layer. Whether that would stay wasn't calculated.", "The search moved inhibitors by up to 3.8 Å across the face, and the energies include that. No barrier to those moves was calculated, so the layer may block more than this shows."]}}, "log10_rate_of_the_fastest_reaction_per_site_per_second": {"r²SCAN+rVV10": [-3.4, -3.3, -3.2], "rev-vdW-DF2": [-4.1, -3.9, -3.7], "optB88-vdW": [0.9, 0.1, -0.3], "spread": [5.0, 4.0, 3.4]}, "other_reactions": [{"equation": "HfCp(NMe₂)₃ → Hf(C₅H₅)(NMe₂)₂* + NMe₂*, where the product has changes beyond this equation (1 of the inhibitors' Si–Cl bonds parted and 1 Hf–Cl bond formed with an inhibitor's Cl)", "doubts": ["Some of these results are doubtful; see the notes after them."], "r²SCAN+rVV10": {"top_eV": 0.84}, "notes_on_the_results": {"doubts": ["Its saddle wasn't followed down to the reactants and the products.", "Its product is a neutral HfC₉H₁₇N₂Cl with no bond to the face or the layer, which could desorb. That wasn't calculated, so its rate isn't that of anything's staying, and leaves out any escape before that product falls back.", "The search moved inhibitors by up to 3.4 Å across the face, and the energies include that. No barrier to those moves was calculated, so the layer may block more than this shows.", "Other bonds changed too, or an inhibitor was pushed up, and the energies include that."]}}, {"equation": "[C₃H₇Cl₂Si]* + HfCp(NMe₂)₃ → NMe₂* + [C₃H₇Cl₂Si]Hf(C₅H₅)(NMe₂)₂*, where the inhibitor's group is in square brackets", "doubts": ["Some of these results are doubtful; see the notes after them."], "r²SCAN+rVV10": {"top_eV": 0.8}, "notes_on_the_results": {"doubts": ["Its saddle wasn't followed down to the reactants and the products.", "Its product is a neutral HfC₉H₁₇N₂Cl with no bond to the face or the layer, which could desorb. That wasn't calculated, so its rate isn't that of anything's staying, and leaves out any escape before that product falls back.", "Other bonds changed too, or an inhibitor was pushed up, and the energies include that."]}}]}, "SiO₂": "It wasn't calculated, since this layer isn't shown to stay at any of these temperatures, by any of the methods."}, "precursor_on_a_layer_with_one_molecule_missing": {"Cu(111)": {"note": "These take the layer as given, though r²SCAN+rVV10 doesn't show it to stay at 350 °C.", "cell": "1.48 nm², with 136 atoms in the slab and its layer, 2×2 k-points and a cutoff of 510 eV", "doubts": ["Some of these results are doubtful; see the notes after them."], "not_searched": ["No further reaction was searched, since in the learned potential the precursor reacts freely with the face itself."], "whole_molecule": {"held_by": "no bond or hydrogen bond, going by distances", "shortest_distances_Å": {"its C to the face's Cu": 2.46}, "height_of_its_Hf_above_the_undisturbed_layer's_highest_heavy_atom_Å": 0.6, "bader_charge_of_the_bound_molecule_e": 0.17, "binding_energy_eV": {"r²SCAN+rVV10": -1.52, "rev-vdW-DF2": -1.3, "optB88-vdW": -1.68, "spread": "0.38 eV (25%)"}, "vibrations": "estimated", "desorption": {"log10_prefactor_per_second_at_250_C": 19.1, "log10_rate_constant_per_second": {"r²SCAN+rVV10": [2.3, 5.5, 7.7], "rev-vdW-DF2": [4.9, 7.6, 9.5], "optB88-vdW": [0.4, 4.0, 6.4], "spread": [4.5, 3.6, 3.1]}}}, "fastest_reaction_by_r²SCAN+rVV10_at_250_C": {"equation": "HfCp(NMe₂)₃ → C₁₁H₂₂HfN₃* + H*, by C–H scission", "doubts": ["Some of these results are doubtful; see the notes after them."], "sort": "scission of one of its C–H bonds", "lengths_at_its_top_Å": {"C–H, parting": 1.69}, "barrier_eV": {"r²SCAN+rVV10": 0.76, "rev-vdW-DF2": 0.72, "optB88-vdW": 0.7, "spread": "0.06 eV (8%)"}, "top_eV": {"r²SCAN+rVV10": -0.76, "rev-vdW-DF2": -0.58, "optB88-vdW": -0.99, "spread": "0.41 eV (54%)"}, "reaction_energy_eV": {"r²SCAN+rVV10": -0.92, "rev-vdW-DF2": -0.74, "optB88-vdW": -1.11, "spread": "0.37 eV (40%)"}, "vibrations": "estimated", "log10_prefactor_per_second_at_250_C": 12.7, "notes_on_the_results": {"doubts": ["By r²SCAN+rVV10 at 250 °C its H could return within a second, so its rate holds only if that H is carried off.", "Its saddle wasn't followed down to the reactants and the products.", "The search moved inhibitors by up to 2.6 Å across the face, and the energies include that. No barrier to those moves was calculated, so the layer may block more than this shows."]}}, "log10_rate_of_the_fastest_reaction_per_site_per_second": {"r²SCAN+rVV10": [4.1, 4.0, 3.6], "rev-vdW-DF2": [4.0, 3.2, 2.3], "optB88-vdW": [4.1, 4.1, 4.0], "spread": [0.1, 0.9, 1.7]}, "notes_on_the_results": {"doubts": ["The search moved inhibitors by up to 2.5 Å across the face, and the energies include that. No barrier to those moves was calculated, so the layer may block more than this shows."]}}, "SiO₂": "It wasn't calculated, since this layer isn't shown to stay at any of these temperatures, by any of the methods."}, "comparison": {"about": "These are calculated steps on ideal slabs, and no forecast of whether or where a film grows, even where the methods agree. A rule that we built on such steps called 22 of 50 published cases of selective deposition rightly (44%), where always saying “no selectivity” gets 25. What follows comes from the same states as the rates above. The precursor's uptake is how often an empty site gains it for at least a second. Where the bound molecule stays that long, every collision is assumed to count, less any that a calculated saddle before that state turns back. Otherwise it's the collisions times the chance of its likeliest reaction that leaves its central atom there. It has a range where a product can fall back or carry that atom off, or where the whole molecule, if it ignored its neighbours, would fill most sites but leaves within a second, as the further step that uses that state up takes a second or no time. Where r²SCAN+rVV10 has a by-product leave within that second, its calculated exit is the further step, and gives no range. By our own criterion the inhibitor stays where a lone molecule takes the layer's form within 100 s at 100 Pa, and then can't return to the gas within a second. A form that loses an H to a metal, or an acidic one to a bare metallic nitride's N or a metal's adsorbed O (whose hop to the metal is assumed), stays instead unless it's over 0.2 eV uphill in free energy, with that H adsorbed or gone as H₂ at 0.1 Pa, and always where we lack the H's energy. The layer is then taken to be complete, unless heat removes one of its molecules, or takes one over the top of a scission on a metal (other than a β hydrogen's), within a second, which may only thin it, and the precursor then has no rate. Nor has it where a form that wouldn't last crosses such a top, or loses one of two fragments other than H, sooner than it returns to the gas. Otherwise, where no form stays the surface is taken to be clean, though a few molecules may still break there, and where only another form does, whose layer wasn't calculated, the precursor has no rate. A layer is full by our own cut-off on what a further molecule gains, and a missing molecule's site is as it was before the inhibitor came. Further bonds, cross-links and reactions of a molecule's leftover ligands are left out, and only a few sorts of loss were searched. A form that has given off a by-product is assumed not to return, though on a hydroxylated oxide it might, by taking a neighbouring OH's proton.", "the_inhibitor's_fate": {"Cu(111)": {"r²SCAN+rVV10": ["stays", "stays", "may decompose"], "rev-vdW-DF2": ["reacts too slowly to stay", "reacts too slowly to stay", "doesn't stay"], "optB88-vdW": ["reacts too slowly to stay", "reacts too slowly to stay", "doesn't stay"]}, "SiO₂": {"r²SCAN+rVV10": ["reacts too slowly to stay", "reacts too slowly to stay", "reacts too slowly to stay"], "rev-vdW-DF2": ["reacts too slowly to stay", "reacts too slowly to stay", "reacts too slowly to stay"], "optB88-vdW": ["reacts too slowly to stay", "reacts too slowly to stay", "reacts too slowly to stay"], "HSE06-D3(BJ)": ["reacts too slowly to stay", "reacts too slowly to stay", "reacts too slowly to stay"], "ωB97M-V": ["reacts too slowly to stay", "reacts too slowly to stay", "reacts too slowly to stay"]}}, "log10_of_the_precursor's_uptake_on_Cu(111)_over_that_on_SiO₂": {"without the inhibitor": {"r²SCAN+rVV10": [0.0, -0.1, -0.8], "rev-vdW-DF2": [-1.6, -2.5, -3.1], "optB88-vdW": [-0.1, -0.8, -1.6], "spread": [1.6, 2.4, 2.3]}}, "at_250_C": {"the inhibitor": "By r²SCAN+rVV10, on Cu(111) the inhibitor stays, and on SiO₂ it reacts too slowly to stay. On Cu(111) heat breaks up a better-held molecule of the layer in very roughly 10^2 s (C₃H₇Cl₂Si* → C₃H₇* + Cl₂Si*, +1.5 eV), though its fragments lie so high, where its path ended, that they would nearly always rejoin. What that leaves can differ from the calculated gap. On Cu(111) each of its molecules keeps a reactive group on its Si, whose further reactions are left out. By rev-vdW-DF2 and optB88-vdW, on Cu(111) it reacts too slowly to stay.", "without the inhibitor": "By r²SCAN+rVV10, on Cu(111) the precursor is taken up by reacting (HfCp(NMe₂)₃ → C₁₁H₂₂HfN₃* + H*, by C–H scission), at about 10^4 s⁻¹. On Cu(111) that holds only if the H that it loses doesn't return, which is unlikely unless it reacts further, as the step is uphill in free energy even with that H gone as H₂. On SiO₂ the precursor is taken up by reacting (O–H* + HfCp(NMe₂)₃ → O–Hf(C₅H₅)(NMe₂)₂* + HNMe₂), at about 10^4 s⁻¹. Its calculated uptake is within tenfold on the two by r²SCAN+rVV10 and optB88-vdW, but at least tenfold faster on SiO₂ by rev-vdW-DF2. It's over 1 s⁻¹ on both by all 3 methods."}}, "run_times": {"about": "Measured hours of all the calculations that this pair draws on, most of which other records share. A card is a GPU.", "programs": ["dft", "dft", "PET-MAD-S 1.6.0", "dft-python", "simple-dftd3 1.7"], "r²SCAN+rVV10": {"core_hours": 2082.17, "card_hours": 0.39}, "rev-vdW-DF2": {"core_hours": 206.62}, "optB88-vdW": {"core_hours": 222.47}, "HSE06-D3(BJ)": {"core_hours": 2.78, "card_hours": 0.13}, "ωB97M-V": {"core_hours": 17.54, "card_hours": 0.27}, "searches, and other runs": {"core_hours": 856.96, "card_hours": 0.28}}}